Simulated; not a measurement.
{"formula": "Rb2TbScTe4", "space_group": "P2/m", "property": "point defect", "of": {"defect": "Mg on Tb's site"}, "method": {"name": "r²SCAN+rVV10 supercell at one k-point, searched from several starting structures in PBEsol, corrected for its size, and set against HSE06's band edges", "program": "VASP 6.6.1, with our DFT code for the band edges and the permittivity, and pydefect 0.10.1 for the correction", "known_error": "Twenty-four acceptors' levels were 0.26 eV from measured ones on average, and mostly too deep, and localised holes were up to 0.8 eV too deep; formation energies were 0.5 eV off for Schottky and Frenkel pairs, nearly all in halides, and a like calculation of neutral oxygen vacancies was 0.8 eV off."}, "notes": ["Charges from +1 to −1 were calculated, in a supercell of 48 atoms whose images lie 9.8 Å apart. There, at one mean-value k-point, away from Γ, VASP relaxed eight defect structures with PBEsol, and then, with r²SCAN+rVV10, the best at each charge that the defect held. A relaxation stops, often at its first step in the second functional, once it is predicted to gain under 4 meV more in the first or 8 meV in the second, and that gain is counted. One that runs out of steps may have up to 50 meV left. The size correction (after Kumagai and Oba) uses a static permittivity of 7.8 to 15.7 by axis.", "Only the nearest neighbours are listed, so longer bonds may be left out.", "The remaining notes are on the crystal's structure and ground state.", "Tb is calculated as trivalent, with its 4f electrons held in the core, so their moment and levels are left out. Its PAW file is pslibrary's, regenerated with an added f projector that was set by agreement with VASP.", "The gap in r²SCAN+rVV10 is typically 20 to 30% too narrow, by our tests."], "caution": "Some of these results are doubtful; see the notes after them.", "structure": {"cell": {"a": 7.626, "b": 4.399, "c": 8.792, "beta": 106.77}, "sites": [["Rb", "1a", 0, 0, 0], ["Rb", "1e", 0.5, 0.5, 0], ["Tb", "1f", 0, 0.5, 0.5], ["Sc", "1g", 0.5, 0, 0.5], ["Te", "2m", 0.2438, 0, 0.6996], ["Te", "2n", 0.2789, 0.5, 0.3059]], "relaxed_in": "r²SCAN+rVV10", "starting_structure": "a calculated one from the Alexandria database"}, "values": {"host_band_gap_eV": 1.72, "stable_charges": [0, -1], "further_charges_may_be_stable": true, "transition_levels": [{"charges": "0/-1", "above_valence_band_eV": 0.12, "below_conduction_band_eV": 1.6, "kind": "hole localised at the defect"}], "formation_energy_with_fermi_level_at_valence_band_top_eV": {"0": 0.86, "-1": 0.98}, "formation_energy_with_fermi_level_in_mid_gap_eV": 0.12, "growth_for_these_energies": {"favours_the_defect": "most", "chemical_potentials_from_elements_at_0_K_eV": {"Mg": -2.07, "Tb": -4.42}, "in_equilibrium_with": ["the phases into which the crystal would decompose, in its place", "solid RbTbTe₂ (structure by analogy)", "solid Rb₂Te₃ from the Materials Project", "solid Rb₂Te₅ from the Materials Project", "solid Rb₂Mg₃Te₄ (structure by analogy)"]}, "unpaired_electrons_outside_4f_shells": {"0": 1, "-1": 0}}, "ground_state": {"method": "r²SCAN+rVV10", "program": "our DFT code", "energy_above_hull_meV_per_atom": 8, "magnetic_order_without_4f_moments": "none"}, "notes_on_the_results": {"notes": ["Aligned by the mean electrostatic potential, HSE06's valence-band top lies 0.19 eV below r²SCAN+rVV10's, and its conduction-band bottom 0.24 eV above r²SCAN+rVV10's, whose gap is 1.28 eV with the supercell's settings. Spin–orbit coupling is left out, and may narrow that gap by up to a few tenths of an eV. The 4f electrons of Tb are held in the core, so any band edge, level or trapping that they would bring is left out. Unless it is said below, a deep level stays put while those edges move, so its depth changes by that edge's shift.", "At the level (0/−1) the hole is localised on a pair of Te that were 4.10 Å apart. Its energy is taken from the orbital that it empties, in the distorted cell with that orbital filled, since r²SCAN would spread it out, and moves with the valence-band top from r²SCAN to HSE06. It isn't known whether the defect can turn positive, since no starting structure put a second hole into the first one's distortion.", "At a charge of −1, it has 6 Te at 3.01 to 3.05 Å, where Tb had 6 Te at 3.08 Å. At a charge of 0 the defect has the localised hole. It is shared by two Te, which close from 4.10 to 3.56 Å and hold 35% and 31% of its orbital.", "These energies put the crystal 8 meV per atom above its competing phases of other formulas, which is within the functional's error, so it is taken as level with them, which narrows the chemical potentials' range or fixes them.", "These further numbers aren't settled. The distortion that traps the hole costs 0.56 eV, so that its light would peak at 1.04 eV.", "With the Fermi level less than 0.74 eV below the conduction-band bottom its energy is below zero, so it would form until it had pushed the Fermi level back."]}, "run_times": {"this_property": ["Our DFT code, r²SCAN single point, 2 runs (8 atoms): 7 s (36 k-points) and 17 s (140 k-points) on 4 vCPUs (Intel Xeon).", "Our DFT code, r²SCAN single point with band energies (8 atoms, 36 k-points, bands at 96 k-points): 14 s on 16 vCPUs (Intel Xeon).", "Our DFT code, r²SCAN single point with band energies, 2 runs (8 atoms): 12 s (36 k-points, bands at 21 k-points) and 13 s (72 k-points, bands at 4 k-points) on 4 vCPUs (Intel Xeon).", "Our DFT code, HSE06 single point with band energies (8 atoms, 48 k-points, bands at 1 k-point): 1.9 min on 16 vCPUs (Intel Xeon).", "Our DFT code, r²SCAN DFPT Γ-point phonons, permittivity and Born charges with their ground state (8 atoms, 80 k-points, 384-point k-mesh for the field's response in a reduced basis, 672-point k-mesh for the sum of the electric susceptibility): 9.0 min on 16 vCPUs (Intel Xeon).", "pydefect, finite-size charge corrections, 10 runs: 2 to 4 s each on 4 vCPUs (AMD EPYC), summing to 26 s.", "Its runs, timed or not, include those on the perfect crystal, and any on an element, but not those behind its hull of competing phases."]}}